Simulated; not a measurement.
{"formula": "EuCo3O6", "space_group": "C2/m", "property": "plasma frequency and Fermi velocity", "method": {"name": "r²SCAN+U (U = 2.3 eV on Co)", "program": "The DFT code and BoltzTraP2 26.3.1", "known_error": "In our tests on 28 metals, its plasma frequencies missed the measured ones by 13% in the median and were mostly too high, most of all in the magnets Fe and FeSn, at 1.7 and 2.6 times the measured."}, "notes": ["BoltzTraP2 interpolated the bands from 1430 irreducible k-points. The sums over the Fermi surface are at 300 K, without spin–orbit coupling. The plasma frequency is Drude's, unscreened. All electrons are taken to have one mean free path λ, which isn't calculated. Correlations that make electrons heavier are left out.", "These figures depend on the U, and this method can leave a real Mott insulator metallic.", "These are the figures of the magnetic order that is given, and can change much with that order.", "The remaining notes are on the crystal's structure and ground state.", "r²SCAN can make the volume of a compound of divalent Eu 5% too small. It also binds trivalent Eu too weakly, by about 0.6 eV for each Eu atom beyond its usual error, in our test against measurement.", "r²SCAN+U can choose the wrong magnetic order, or give one to a crystal that really has none."], "caution": "Some of these results are doubtful; see the notes after them.", "values": {"plasma_frequency_eV": 0.32, "rms_fermi_velocity_1e5_m_per_s": 0.56, "resistivity_times_mean_free_path_1e-16_ohm_m2": 320, "lowest_plasma_frequency_eV": 0.25, "highest_plasma_frequency_eV": 0.37, "resistivity_times_mean_free_path_along_best_axis_1e-16_ohm_m2": 222, "resistivity_times_mean_free_path_along_worst_axis_1e-16_ohm_m2": 526, "spin_polarisation_of_current_percent": 99}, "structure": {"cell": {"a": 4.886, "b": 8.444, "c": 5.65, "beta": 107.26}, "sites": [["Eu", "2a", 0, 0, 0], ["Co", "2d", 0, 0.5, 0.5], ["Co", "4h", 0, 0.1675, 0.5], ["O", "4i", 0.229, 0, 0.6849], ["O", "8j", 0.2324, 0.3345, 0.6864]], "relaxed_in": "r²SCAN+U (U = 2.3 eV on Co)", "starting_structure": "a guess, made by putting other elements into another crystal's structure, and relaxing or resizing it with learned potentials"}, "ground_state": {"method": "r²SCAN+U", "program": "dft", "energy_above_hull_meV_per_atom": 23, "magnetic_order": "ferromagnetic", "kind_of_order_is_decided_in_this_method": false}, "notes_on_the_results": {"notes": ["The plasma frequency is 0.37 eV at 17° from the normal to the ab plane, 0.32 along b and 0.25 at 17° from a, with a root mean square of 0.32.", "The resistivity times λ is 222 × 10⁻¹⁶ Ω m² at 15° from the normal to the ab plane, 337 along b and 526 at 15° from a, with a harmonic mean of 320.", "The mean plasma frequency is 0.32 eV for the majority spin and 0.03 eV for the minority spin, which add in squares. In these sums the two spins have 0.13 and 0.00 states per eV and atom. With one relaxation time, the current's spin polarisation is 99%, in favour of the majority spin.", "r²SCAN+U puts europium's filled 4f states too high, so the real crystal may be a semiconductor, with no Fermi surface.", "In this method it has few carriers, whose number rests on a slight overlap of the bands, so these figures are only rough.", "The remaining notes are on the crystal's structure and ground state.", "Its Eu has a moment of about 6 μB, which marks it as trivalent, or nearly so. The real trivalent ion has no moment in its ground state, since its orbital moment, which is left out here, cancels its spin. r²SCAN+U also puts its one empty majority-spin 4f level at or just above the Fermi level, which closes any real gap or makes it far too narrow.", "The magnetic order is undecided, since the states that were compared may fill their orbitals differently.", "r²SCAN puts europium's filled 4f states too high, which often closes a gap, and then makes its magnetic order unreliable. In that functional the crystal's electrons nearly fill whole bands, so the real one may well be a semiconductor."]}, "run_times": {"this_property": ["r²SCAN+U single point with band energies, 7 runs (10 atoms, 800 k-points, spin-polarised): from 17 s (bands at 582 k-points) to 37 s (bands at 320 k-points) on 16 vCPUs, summing to 3.2 min.", "BoltzTraP2, band interpolation and Boltzmann transport, 3 runs (10 atoms, 8 bands): from 6 s (191 irreducible k-points) to 11 s (1,430 irreducible k-points) on 4 vCPUs (AMD EPYC), summing to 24 s.", "Together these used 53 vCPU-minutes."]}}